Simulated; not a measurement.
{"formula": "YSc3O6", "space_group": "P2_1/m", "property": "shifts of the vibrations at Γ with pressure", "method": {"name": "harmonic modes at Γ, from force constants by perturbation theory in r²SCAN, in cells with 2% less and more volume, with the shape and atoms relaxed", "program": "The DFT code, with our own scripts for the modes and their slopes", "known_error": "In our tests on 14 insulators without moments, half of 62 measured slopes, all under 10 cm⁻¹ per GPa, were met within 0.4, and nine in ten within 1.1."}, "notes": ["A Grüneisen parameter is −d ln ν/d ln V, and a slope is that times the frequency over the bulk modulus, both at zero pressure and 0 K.", "In our tests, two codes' Grüneisen parameters differed by up to 0.15 for lines above 170 cm⁻¹, and mostly by up to 0.4 for those from 90 to 150, and none under 90 was compared. For a line near 90 cm⁻¹ that pressure softens fast, they were −5.9 and −4.4.", "Polar modes are taken at their transverse frequencies.", "The cell's angles change too, so the axes' changes needn't add up to the volume's.", "The remaining notes are on the crystal's structure and ground state.", "The gap in r²SCAN is typically 20 to 30% too narrow, by our tests."], "values": {"highest_mode_slope_cm-1_per_GPa": 4.6, "highest_mode_gruneisen_parameter": 1.24, "least_gruneisen_parameter_of_modes_from_50_cm-1": 0.74, "modes": [{"frequency_cm-1": 93, "symmetry": "Au", "allowed_in": "infrared", "gruneisen_parameter": 4.2, "slope_cm-1_per_GPa": 2.2, "kinetic_energy_and_motion": "Sc 47%, Y 34%, O 19%"}, {"frequency_cm-1": 120, "symmetry": "Bg", "allowed_in": "Raman", "gruneisen_parameter": 2.7, "slope_cm-1_per_GPa": 1.8, "kinetic_energy_and_motion": "Y 85%"}, {"frequency_cm-1": 136, "symmetry": "Au", "allowed_in": "infrared", "gruneisen_parameter": 1.7, "slope_cm-1_per_GPa": 1.3, "kinetic_energy_and_motion": "Sc 59%, Y 25%, O 16%"}, {"frequency_cm-1": 137, "symmetry": "Ag", "allowed_in": "Raman", "gruneisen_parameter": 1.0, "slope_cm-1_per_GPa": 0.8, "kinetic_energy_and_motion": "Y 58%, Sc 35%"}, {"frequency_cm-1": 153, "symmetry": "Bu", "allowed_in": "infrared", "gruneisen_parameter": 1.2, "slope_cm-1_per_GPa": 1.0, "kinetic_energy_and_motion": "Sc 43%, Y 42%"}, {"frequency_cm-1": 155, "symmetry": "Au", "allowed_in": "infrared", "gruneisen_parameter": 1.4, "slope_cm-1_per_GPa": 1.2, "kinetic_energy_and_motion": "Sc 83%"}, {"frequency_cm-1": 161, "symmetry": "Bg", "allowed_in": "Raman", "gruneisen_parameter": 2.1, "slope_cm-1_per_GPa": 1.9, "kinetic_energy_and_motion": "Sc 78%"}, {"frequency_cm-1": 171, "symmetry": "Bg", "allowed_in": "Raman", "gruneisen_parameter": 1.42, "slope_cm-1_per_GPa": 1.3, "kinetic_energy_and_motion": "Sc 87%"}, {"frequency_cm-1": 173, "symmetry": "Bu", "allowed_in": "infrared", "gruneisen_parameter": 1.47, "slope_cm-1_per_GPa": 1.4, "kinetic_energy_and_motion": "Sc 68%, Y 19%"}, {"frequency_cm-1": 180, "symmetry": "Ag", "allowed_in": "Raman", "gruneisen_parameter": 1.41, "slope_cm-1_per_GPa": 1.4, "kinetic_energy_and_motion": "Sc 67%, O 20%"}, {"frequency_cm-1": 205, "symmetry": "Bg", "allowed_in": "Raman", "gruneisen_parameter": 1.52, "slope_cm-1_per_GPa": 1.7, "kinetic_energy_and_motion": "Sc 93%"}, {"frequency_cm-1": 208, "symmetry": "Bu", "allowed_in": "infrared", "gruneisen_parameter": 1.49, "slope_cm-1_per_GPa": 1.7, "kinetic_energy_and_motion": "O 47%, Sc 37%, Y 16%"}, {"frequency_cm-1": 209, "symmetry": "Ag", "allowed_in": "Raman", "gruneisen_parameter": 1.54, "slope_cm-1_per_GPa": 1.8, "kinetic_energy_and_motion": "Y 49%, Sc 36%"}, {"frequency_cm-1": 228, "symmetry": "Ag", "allowed_in": "Raman", "gruneisen_parameter": 1.51, "slope_cm-1_per_GPa": 1.9, "kinetic_energy_and_motion": "Sc 50%, Y 25%, O 25%"}, {"frequency_cm-1": 256, "symmetry": "Bu", "allowed_in": "infrared", "gruneisen_parameter": 2.29, "slope_cm-1_per_GPa": 3.2, "kinetic_energy_and_motion": "O 43%, Sc 34%, Y 24%"}, {"frequency_cm-1": 257, "symmetry": "Ag", "allowed_in": "Raman", "gruneisen_parameter": 2.14, "slope_cm-1_per_GPa": 3.0, "kinetic_energy_and_motion": "O 53%, Sc 43%"}, {"frequency_cm-1": 264, "symmetry": "Bu", "allowed_in": "infrared", "gruneisen_parameter": 1.91, "slope_cm-1_per_GPa": 2.8, "kinetic_energy_and_motion": "Sc 39%, O 38%, Y 23%"}, {"frequency_cm-1": 267, "symmetry": "Ag", "allowed_in": "Raman", "gruneisen_parameter": 2.01, "slope_cm-1_per_GPa": 3.0, "kinetic_energy_and_motion": "O 41%, Sc 34%, Y 26%"}, {"frequency_cm-1": 279, "symmetry": "Au", "allowed_in": "infrared", "gruneisen_parameter": 3.62, "slope_cm-1_per_GPa": 5.6, "kinetic_energy_and_motion": "O 84%, Sc 15%; stretches Sc–O"}, {"frequency_cm-1": 288, "symmetry": "Bu", "allowed_in": "infrared", "gruneisen_parameter": 2.63, "slope_cm-1_per_GPa": 4.2, "kinetic_energy_and_motion": "O 79%, Sc 17%; stretches Sc–O"}, {"frequency_cm-1": 293, "symmetry": "Ag", "allowed_in": "Raman", "gruneisen_parameter": 2.05, "slope_cm-1_per_GPa": 3.3, "kinetic_energy_and_motion": "Sc 67%, O 30%"}, {"frequency_cm-1": 294, "symmetry": "Au", "allowed_in": "infrared", "gruneisen_parameter": 2.9, "slope_cm-1_per_GPa": 4.7, "kinetic_energy_and_motion": "O 81%; stretches Sc–O"}, {"frequency_cm-1": 301, "symmetry": "Bu", "allowed_in": "infrared", "gruneisen_parameter": 2.3, "slope_cm-1_per_GPa": 3.8, "kinetic_energy_and_motion": "Sc 53%, O 45%"}, {"frequency_cm-1": 325, "symmetry": "Ag", "allowed_in": "Raman", "gruneisen_parameter": 1.35, "slope_cm-1_per_GPa": 2.4, "kinetic_energy_and_motion": "Sc 56%, O 35%"}, {"frequency_cm-1": 325, "symmetry": "Bg", "allowed_in": "Raman", "gruneisen_parameter": 2.44, "slope_cm-1_per_GPa": 4.4, "kinetic_energy_and_motion": "O 93%; stretches Sc–O"}, {"frequency_cm-1": 343, "symmetry": "Bu", "allowed_in": "infrared", "gruneisen_parameter": 1.88, "slope_cm-1_per_GPa": 3.6, "kinetic_energy_and_motion": "O 72%, Sc 27%"}, {"frequency_cm-1": 345, "symmetry": "Bu", "allowed_in": "infrared", "gruneisen_parameter": 1.96, "slope_cm-1_per_GPa": 3.7, "kinetic_energy_and_motion": "Sc 51%, O 49%"}, {"frequency_cm-1": 348, "symmetry": "Au", "allowed_in": "infrared", "gruneisen_parameter": 2.02, "slope_cm-1_per_GPa": 3.9, "kinetic_energy_and_motion": "O 90%; stretches Sc–O"}, {"frequency_cm-1": 350, "symmetry": "Bg", "allowed_in": "Raman", "gruneisen_parameter": 2.13, "slope_cm-1_per_GPa": 4.1, "kinetic_energy_and_motion": "O 99%"}, {"frequency_cm-1": 351, "symmetry": "Ag", "allowed_in": "Raman", "gruneisen_parameter": 1.47, "slope_cm-1_per_GPa": 2.9, "kinetic_energy_and_motion": "O 84%, Sc 15%; stretches Sc–O"}, {"frequency_cm-1": 364, "symmetry": "Ag", "allowed_in": "Raman", "gruneisen_parameter": 1.86, "slope_cm-1_per_GPa": 3.7, "kinetic_energy_and_motion": "O 85%; stretches Sc–O"}, {"frequency_cm-1": 365, "symmetry": "Bg", "allowed_in": "Raman", "gruneisen_parameter": 1.66, "slope_cm-1_per_GPa": 3.4, "kinetic_energy_and_motion": "O 96%"}, {"frequency_cm-1": 374, "symmetry": "Bu", "allowed_in": "infrared", "gruneisen_parameter": 1.66, "slope_cm-1_per_GPa": 3.4, "kinetic_energy_and_motion": "O 59%, Sc 40%; stretches Sc–O"}, {"frequency_cm-1": 379, "symmetry": "Ag", "allowed_in": "Raman", "gruneisen_parameter": 1.83, "slope_cm-1_per_GPa": 3.8, "kinetic_energy_and_motion": "O 74%, Sc 26%; stretches Sc–O"}, {"frequency_cm-1": 396, "symmetry": "Au", "allowed_in": "infrared", "gruneisen_parameter": 1.52, "slope_cm-1_per_GPa": 3.3, "kinetic_energy_and_motion": "O 90%; stretches Sc–O"}, {"frequency_cm-1": 406, "symmetry": "Ag", "allowed_in": "Raman", "gruneisen_parameter": 1.24, "slope_cm-1_per_GPa": 2.8, "kinetic_energy_and_motion": "O 66%, Sc 31%"}, {"frequency_cm-1": 408, "symmetry": "Bu", "allowed_in": "infrared", "gruneisen_parameter": 1.8, "slope_cm-1_per_GPa": 4.0, "kinetic_energy_and_motion": "O 77%, Sc 22%; stretches Sc–O"}, {"frequency_cm-1": 414, "symmetry": "Bu", "allowed_in": "infrared", "gruneisen_parameter": 1.68, "slope_cm-1_per_GPa": 3.9, "kinetic_energy_and_motion": "O 73%, Sc 25%; stretches Sc–O"}, {"frequency_cm-1": 417, "symmetry": "Bg", "allowed_in": "Raman", "gruneisen_parameter": 1.51, "slope_cm-1_per_GPa": 3.5, "kinetic_energy_and_motion": "O 96%; stretches Sc–O"}, {"frequency_cm-1": 429, "symmetry": "Au", "allowed_in": "infrared", "gruneisen_parameter": 0.87, "slope_cm-1_per_GPa": 2.1, "kinetic_energy_and_motion": "O 86%; stretches Sc–O"}, {"frequency_cm-1": 444, "symmetry": "Ag", "allowed_in": "Raman", "gruneisen_parameter": 1.06, "slope_cm-1_per_GPa": 2.6, "kinetic_energy_and_motion": "O 52%, Sc 45%"}, {"frequency_cm-1": 452, "symmetry": "Bu", "allowed_in": "infrared", "gruneisen_parameter": 1.62, "slope_cm-1_per_GPa": 4.0, "kinetic_energy_and_motion": "O 93%; stretches Sc–O"}, {"frequency_cm-1": 453, "symmetry": "Bg", "allowed_in": "Raman", "gruneisen_parameter": 1.57, "slope_cm-1_per_GPa": 3.9, "kinetic_energy_and_motion": "O 90%; stretches Sc–O"}, {"frequency_cm-1": 460, "symmetry": "Au", "allowed_in": "infrared", "gruneisen_parameter": 1.4, "slope_cm-1_per_GPa": 3.6, "kinetic_energy_and_motion": "O 91%; stretches Sc–O"}, {"frequency_cm-1": 472, "symmetry": "Ag", "allowed_in": "Raman", "gruneisen_parameter": 1.07, "slope_cm-1_per_GPa": 2.8, "kinetic_energy_and_motion": "O 98%"}, {"frequency_cm-1": 494, "symmetry": "Bg", "allowed_in": "Raman", "gruneisen_parameter": 0.74, "slope_cm-1_per_GPa": 2.0, "kinetic_energy_and_motion": "O 94%; stretches Sc–O"}, {"frequency_cm-1": 495, "symmetry": "Ag", "allowed_in": "Raman", "gruneisen_parameter": 0.77, "slope_cm-1_per_GPa": 2.1, "kinetic_energy_and_motion": "O 76%, Sc 23%"}, {"frequency_cm-1": 510, "symmetry": "Bu", "allowed_in": "infrared", "gruneisen_parameter": 1.38, "slope_cm-1_per_GPa": 3.9, "kinetic_energy_and_motion": "O 97%; stretches Sc–O"}, {"frequency_cm-1": 514, "symmetry": "Ag", "allowed_in": "Raman", "gruneisen_parameter": 1.2, "slope_cm-1_per_GPa": 3.4, "kinetic_energy_and_motion": "O 85%; stretches Sc–O"}, {"frequency_cm-1": 545, "symmetry": "Ag", "allowed_in": "Raman", "gruneisen_parameter": 1.37, "slope_cm-1_per_GPa": 4.1, "kinetic_energy_and_motion": "O 93%; stretches Sc–O"}, {"frequency_cm-1": 585, "symmetry": "Bu", "allowed_in": "infrared", "gruneisen_parameter": 1.07, "slope_cm-1_per_GPa": 3.4, "kinetic_energy_and_motion": "O 96%"}, {"frequency_cm-1": 587, "symmetry": "Ag", "allowed_in": "Raman", "gruneisen_parameter": 1.16, "slope_cm-1_per_GPa": 3.8, "kinetic_energy_and_motion": "O 87%; stretches Sc–O"}, {"frequency_cm-1": 610, "symmetry": "Bu", "allowed_in": "infrared", "gruneisen_parameter": 1.03, "slope_cm-1_per_GPa": 3.5, "kinetic_energy_and_motion": "O 79%, Sc 19%; stretches Sc–O"}, {"frequency_cm-1": 617, "symmetry": "Bu", "allowed_in": "infrared", "gruneisen_parameter": 0.9, "slope_cm-1_per_GPa": 3.1, "kinetic_energy_and_motion": "O 77%, Sc 20%; stretches Sc–O"}, {"frequency_cm-1": 645, "symmetry": "Bu", "allowed_in": "infrared", "gruneisen_parameter": 1.09, "slope_cm-1_per_GPa": 3.9, "kinetic_energy_and_motion": "O 91%; stretches Sc–O"}, {"frequency_cm-1": 665, "symmetry": "Ag", "allowed_in": "Raman", "gruneisen_parameter": 1.44, "slope_cm-1_per_GPa": 5.3, "kinetic_energy_and_motion": "O 89%; stretches Sc–O"}, {"frequency_cm-1": 681, "symmetry": "Ag", "allowed_in": "Raman", "gruneisen_parameter": 1.24, "slope_cm-1_per_GPa": 4.6, "kinetic_energy_and_motion": "O 85%; stretches Sc–O"}], "bulk_modulus_GPa": 181, "percent_change_of_axes_for_1_percent_of_volume": {"a": 0.4, "b": 0.33, "c": 0.28}}, "structure": {"cell": {"a": 8.65, "b": 3.183, "c": 8.791, "beta": 108.04}, "sites": [["Y", "2e", 0.0567, 0.25, 0.1948], ["Sc", "2e", 0.1676, 0.25, 0.5907], ["Sc", "2e", 0.4519, 0.25, 0.3308], ["Sc", "2e", 0.677, 0.25, 0.0091], ["O", "2e", 0.1179, 0.25, 0.9559], ["O", "2e", 0.3975, 0.25, 0.5584], ["O", "2e", 0.465, 0.25, 0.102], ["O", "2e", 0.7219, 0.25, 0.7703], ["O", "2e", 0.7949, 0.25, 0.2573], ["O", "2e", 0.9243, 0.25, 0.5924]], "relaxed_in": "r²SCAN", "starting_structure": "a calculated one from the Alexandria database"}, "ground_state": {"method": "r²SCAN", "program": "dft", "energy_above_hull_meV_per_atom": 42, "magnetic_order": "none"}, "notes_on_the_results": {"notes": ["A separate calculation of its harmonic spectrum, by frozen waves, found no imaginary mode at its own wavevectors."]}, "run_times": {"this_property": ["r²SCAN relaxation in a fixed cell, 7 runs (20 atoms, 180 k-points): from 13 s (3 steps) to 25 s (5 steps) on 16 vCPUs (AMD EPYC), summing to 2.3 min.", "r²SCAN DFPT Γ-point phonons with their ground state, 3 runs (20 atoms, 48 k-points): 33 to 38 s each on 16 vCPUs (AMD EPYC), summing to 1.8 min.", "Together these used 65 vCPU-minutes."]}}